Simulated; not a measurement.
{"formula": "Mg2RhGa3", "space_group": "P6_3/mmc", "property": "orbital make-up of the electronic states", "method": {"name": "r²SCAN, with Löwdin's projections of the states", "program": "our DFT code", "known_error": "In our tests on 61 crystals, our DFT code and VASP agreed within 0.05 eV on a centre and 1 point on a share nine times in ten, but another choice of orbitals often changes a share by 10 to 60% of itself, and typically moves a centre by 0.1 eV, or by 0.3 for an early metal's d and 0.7 for a metal's p."}, "notes": ["Our DFT code projects the states on free atoms' orbitals, made orthogonal by Löwdin's method, and our own script averages over energy, so counts and shares are approximate.", "A shell's centre is the mean energy of the middle 80% of its filled states, over all its element's atoms, and its marks are the means around their 10% and 90% points. Its count includes its share of the bonds, so a formally empty shell has one too.", "Energies are from the Fermi level, and states are counted down to −12 eV, or −17 for Ga 4s and Ga 4p. A shell may have gaps between its marks, so its centre is a mean and needn't be a level. Weight in a distant band can pull a mark far out, and the centre too.", "Densities of states are of both spins, and are converged to about 5%, except beside narrow peaks and in dips. Those at the Fermi level are averaged over about 0.1 eV, so beside a steep edge they take in its tail.", "The rest of the states lies in shells that aren't named, such as most elements' outer s, or in no orbital, as between the atoms. Most metals' empty p shells aren't projected on, so their neighbours' counts and shares take in part of that weight."], "values": {"filled_shells": {"Rh 4d": {"electrons_per_atom": 8.5, "centre_eV": -2.59, "lower_mark_eV": -4.4, "upper_mark_eV": -1.2}, "Ga 4s": {"electrons_per_atom": 1.1, "centre_eV": -6.93, "lower_mark_eV": -10.4, "upper_mark_eV": -2.0}, "Ga 4p": {"electrons_per_atom": 2.7, "centre_eV": -3.78, "lower_mark_eV": -8.4, "upper_mark_eV": -0.6}}, "states_at_the_fermi_level_per_eV_per_atom": 0.35, "mean_states_per_eV_per_atom_in_ranges_from_the_fermi_level": {"−1.5 to 0 eV": 0.4, "−0.3 to 0 eV": 0.42, "0 to 0.3 eV": 0.28, "0 to 1.5 eV": 0.21}, "shares_at_the_fermi_level_percent": {"Ga 4p": 57, "Rh 4d": 22, "Ga 4s": 8, "the rest": 13}, "states_at_the_fermi_level_per_eV_per_atom_of_its_element": {"Rh 4d": 0.46, "Ga 4s": 0.058, "Ga 4p": 0.4}}, "structure": {"cell": {"a": 5.177, "c": 8.467}, "sites": [["Mg", "4f", "1/3", "2/3", 0.0536], ["Rh", "2a", 0, 0, 0], ["Ga", "6h", 0.8331, 0.6662, 0.25]], "relaxed_in": "r²SCAN", "starting_structure": "a calculated one from the Alexandria database"}, "ground_state": {"method": "r²SCAN", "program": "our DFT code", "energy_above_hull_meV_per_atom": 8, "magnetic_order": "none"}, "notes_on_the_results": {"notes": ["Within 1.5 eV of the Fermi level the density of states, per eV and atom and averaged over about 0.1 eV, is highest (0.58) at −1.40 eV. Within 1.5 eV of the Fermi level it is lowest (0.16) at −0.85 eV."]}, "run_times": {"this_property": ["Our DFT code, r²SCAN single point with density of states (12 atoms, 320 k-points, 1,800-point k-mesh for the density of states): 14 s on 16 vCPUs (AMD EPYC)."]}}